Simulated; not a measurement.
{"series": "Ions by the loss of X from GeBr3X, in the gas", "what_changes": "the ligand X", "about": "These values are gathered from the members' own records, and the series may have further members that aren't given here. A pair of members is compared in the methods that have both. The methods disagree on it if two put it in opposite orders, each by more than any stated margin, and it's otherwise too close to tell if one is within that margin. Signs are counted likewise. A percentage is null where the mean size is within the margin. Agreement between methods doesn't show that they're right.", "quantities": [{"quantity": "the threshold at 0 K of dissociative attachment, with the electron on what is lost, in eV", "methods_and_checks": ["A threshold is the least energy that an electron has to bring for the parts at rest, with no barrier or resonance calculated, and a negative one means that the step gives out energy. Single points in PySCF, in a triple-zeta basis with diffuse functions (quadruple zeta for CCSD(T)), on ωB97X-D3(BJ) structures, with a shared spin–orbit shift and, unless the value is vertical, zero-point energy. A member may never have been made. Each ion has the lowest form that any start reached. Other isomers weren't searched for, and may lie lower. Thresholds of attachment aren't checked against measurements."], "members": [{"member": "e⁻ + GeHBr3 → GeBr3 + H⁻ (X = H)", "ωB97M-V": 2.36, "PBE0-D3(BJ)": 2.41, "r²SCAN-D4": 2.3, "B2GP-PLYP-D3(BJ)": 2.57, "CCSD(T)": 2.51}, {"member": "e⁻ + GeMeBr3 → GeBr3 + CH3⁻ (X = Me)", "ωB97M-V": 3.12, "PBE0-D3(BJ)": 3.14, "r²SCAN-D4": 3.0, "B2GP-PLYP-D3(BJ)": 3.2, "CCSD(T)": 3.2}, {"member": "e⁻ + GeFBr3 → GeBr3 + F⁻ (X = F)", "ωB97M-V": 1.59, "PBE0-D3(BJ)": 1.53, "r²SCAN-D4": 1.56, "B2GP-PLYP-D3(BJ)": 1.57, "CCSD(T)": 1.71}, {"member": "e⁻ + GeClBr3 → GeBr3 + Cl⁻ (X = Cl)", "ωB97M-V": 0.05, "PBE0-D3(BJ)": 0.05, "r²SCAN-D4": -0.03, "B2GP-PLYP-D3(BJ)": 0.11, "CCSD(T)": 0.17}, {"member": "e⁻ + GeBr4 → GeBr3 + Br⁻ (X = Br)", "ωB97M-V": -0.26, "PBE0-D3(BJ)": -0.24, "r²SCAN-D4": -0.34, "B2GP-PLYP-D3(BJ)": -0.17, "CCSD(T)": -0.17}, {"member": "e⁻ + GeBr3I → GeBr3 + I⁻ (X = I)", "ωB97M-V": -0.61, "PBE0-D3(BJ)": -0.57, "r²SCAN-D4": -0.69, "B2GP-PLYP-D3(BJ)": -0.46, "CCSD(T)": -0.53}], "agreement": {"margin": 0.05, "all methods": {"on_each_member's_sign": {"agree": 5, "disagree": 0, "too_close_to_tell": 1}, "on_each_pair's_order": {"agree": 15, "disagree": 0}}, "PBE0-D3(BJ) against ωB97M-V": {"on_each_member's_sign": {"agree": 5, "disagree": 0, "too_close_to_tell": 1}, "on_each_pair's_order": {"agree": 15, "disagree": 0}, "mean_difference": 0.0117, "mean_absolute_difference_as_percent_of_the_mean_size": 2.4, "mean_absolute_difference_in_changes_between_members_as_percent_of_their_mean_size": 2.4}, "r²SCAN-D4 against ωB97M-V": {"on_each_member's_sign": {"agree": 5, "disagree": 0, "too_close_to_tell": 1}, "on_each_pair's_order": {"agree": 15, "disagree": 0}, "mean_difference": -0.075, "mean_absolute_difference_as_percent_of_the_mean_size": 5.6, "mean_absolute_difference_in_changes_between_members_as_percent_of_their_mean_size": 1.8}, "B2GP-PLYP-D3(BJ) against ωB97M-V": {"on_each_member's_sign": {"agree": 5, "disagree": 0, "too_close_to_tell": 1}, "on_each_pair's_order": {"agree": 15, "disagree": 0}, "mean_difference": 0.095, "mean_absolute_difference_as_percent_of_the_mean_size": 7.6, "mean_absolute_difference_in_changes_between_members_as_percent_of_their_mean_size": 5.1}, "CCSD(T) against ωB97M-V": {"on_each_member's_sign": {"agree": 5, "disagree": 0, "too_close_to_tell": 1}, "on_each_pair's_order": {"agree": 15, "disagree": 0}, "mean_difference": 0.107, "mean_absolute_difference_as_percent_of_the_mean_size": 8.0, "mean_absolute_difference_in_changes_between_members_as_percent_of_their_mean_size": 1.8}}}, {"quantity": "the threshold at 0 K of dissociative ionisation, in eV", "methods_and_checks": ["A threshold is the least energy that an electron has to bring for the parts at rest, with no barrier or resonance calculated, and a negative one means that the step gives out energy. Single points in PySCF, in a triple-zeta basis with diffuse functions (quadruple zeta for CCSD(T)), on ωB97X-D3(BJ) structures, with a shared spin–orbit shift and, unless the value is vertical, zero-point energy. A member may never have been made. Each ion has the lowest form that any start reached. Other isomers weren't searched for, and may lie lower. The check that follows covers only the members that are marked as within it. On 16 measured thresholds of dissociative ionisation (of halomethanes, three hydrides and three carbonyls), ωB97M-V is off by a mean of 0.25 eV (2.1%), which passes the limit of 3% that was set beforehand, as do its trends."], "members": [{"member": "e⁻ + GeHBr3 → GeBr3⁺ + H + 2 e⁻ (X = H)", "ωB97M-V": 11.25, "PBE0-D3(BJ)": 11.13, "r²SCAN-D4": 11.18, "B2GP-PLYP-D3(BJ)": 11.14, "CCSD(T)": 11.29}, {"member": "e⁻ + GeMeBr3 → GeBr3⁺ + CH3 + 2 e⁻ (X = Me)", "ωB97M-V": 11.3, "PBE0-D3(BJ)": 11.21, "r²SCAN-D4": 11.07, "B2GP-PLYP-D3(BJ)": 11.21, "CCSD(T)": 11.31}, {"member": "e⁻ + GeFBr3 → GeBr3⁺ + F + 2 e⁻ (X = F)", "ωB97M-V": 13.05, "PBE0-D3(BJ)": 12.89, "r²SCAN-D4": 13.04, "B2GP-PLYP-D3(BJ)": 12.99, "CCSD(T)": 13.12}, {"member": "e⁻ + GeClBr3 → GeBr3⁺ + Cl + 2 e⁻ (X = Cl)", "ωB97M-V": 11.77, "PBE0-D3(BJ)": 11.71, "r²SCAN-D4": 11.74, "B2GP-PLYP-D3(BJ)": 11.68, "CCSD(T)": 11.75}, {"member": "e⁻ + GeBr4 → GeBr3⁺ + Br + 2 e⁻ (X = Br)", "ωB97M-V": 11.1, "PBE0-D3(BJ)": 11.16, "r²SCAN-D4": 11.19, "B2GP-PLYP-D3(BJ)": 11.13, "CCSD(T)": 11.15}, {"member": "e⁻ + GeBr3I → GeBr3⁺ + I + 2 e⁻ (X = I)", "ωB97M-V": 10.44, "PBE0-D3(BJ)": 10.54, "r²SCAN-D4": 10.51, "B2GP-PLYP-D3(BJ)": 10.52, "CCSD(T)": 10.47}], "agreement": {"margin": 0.05, "all methods": {"on_each_member's_sign": {"agree": 6, "disagree": 0}, "on_each_pair's_order": {"agree": 12, "disagree": 2, "too_close_to_tell": 1}}, "PBE0-D3(BJ) against ωB97M-V": {"on_each_member's_sign": {"agree": 6, "disagree": 0}, "on_each_pair's_order": {"agree": 12, "disagree": 0, "too_close_to_tell": 3}, "mean_difference": -0.045, "mean_absolute_difference_as_percent_of_the_mean_size": 0.9, "mean_absolute_difference_in_changes_between_members_as_percent_of_their_mean_size": 12.4}, "r²SCAN-D4 against ωB97M-V": {"on_each_member's_sign": {"agree": 6, "disagree": 0}, "on_each_pair's_order": {"agree": 12, "disagree": 1, "too_close_to_tell": 2}, "mean_difference": -0.03, "mean_absolute_difference_as_percent_of_the_mean_size": 0.7, "mean_absolute_difference_in_changes_between_members_as_percent_of_their_mean_size": 13.5}, "B2GP-PLYP-D3(BJ) against ωB97M-V": {"on_each_member's_sign": {"agree": 6, "disagree": 0}, "on_each_pair's_order": {"agree": 13, "disagree": 0, "too_close_to_tell": 2}, "mean_difference": -0.04, "mean_absolute_difference_as_percent_of_the_mean_size": 0.7, "mean_absolute_difference_in_changes_between_members_as_percent_of_their_mean_size": 8.9}, "CCSD(T) against ωB97M-V": {"on_each_member's_sign": {"agree": 6, "disagree": 0}, "on_each_pair's_order": {"agree": 14, "disagree": 0, "too_close_to_tell": 1}, "mean_difference": 0.03, "mean_absolute_difference_as_percent_of_the_mean_size": 0.3, "mean_absolute_difference_in_changes_between_members_as_percent_of_their_mean_size": 3.8}}}, {"quantity": "the threshold at 0 K of dissociative attachment, with the electron on what remains, in eV", "methods_and_checks": ["A threshold is the least energy that an electron has to bring for the parts at rest, with no barrier or resonance calculated, and a negative one means that the step gives out energy. Single points in PySCF, in a triple-zeta basis with diffuse functions (quadruple zeta for CCSD(T)), on ωB97X-D3(BJ) structures, with a shared spin–orbit shift and, unless the value is vertical, zero-point energy. A member may never have been made. Each ion has the lowest form that any start reached. Other isomers weren't searched for, and may lie lower. Thresholds of attachment aren't checked against measurements."], "members": [{"member": "e⁻ + GeHBr3 → GeBr3⁻ + H (X = H)", "ωB97M-V": -0.74, "PBE0-D3(BJ)": -0.74, "r²SCAN-D4": -0.73, "B2GP-PLYP-D3(BJ)": -0.72, "CCSD(T)": -0.63}, {"member": "e⁻ + GeMeBr3 → GeBr3⁻ + CH3 (X = Me)", "ωB97M-V": -0.69, "PBE0-D3(BJ)": -0.66, "r²SCAN-D4": -0.84, "B2GP-PLYP-D3(BJ)": -0.64, "CCSD(T)": -0.61}, {"member": "e⁻ + GeFBr3 → GeBr3⁻ + F (X = F)", "ωB97M-V": 1.06, "PBE0-D3(BJ)": 1.01, "r²SCAN-D4": 1.13, "B2GP-PLYP-D3(BJ)": 1.13, "CCSD(T)": 1.19}, {"member": "e⁻ + GeClBr3 → GeBr3⁻ + Cl (X = Cl)", "ωB97M-V": -0.23, "PBE0-D3(BJ)": -0.16, "r²SCAN-D4": -0.17, "B2GP-PLYP-D3(BJ)": -0.17, "CCSD(T)": -0.17}, {"member": "e⁻ + GeBr4 → GeBr3⁻ + Br (X = Br)", "ωB97M-V": -0.89, "PBE0-D3(BJ)": -0.71, "r²SCAN-D4": -0.72, "B2GP-PLYP-D3(BJ)": -0.73, "CCSD(T)": -0.78}, {"member": "e⁻ + GeBr3I → GeBr3⁻ + I (X = I)", "ωB97M-V": -1.56, "PBE0-D3(BJ)": -1.33, "r²SCAN-D4": -1.4, "B2GP-PLYP-D3(BJ)": -1.34, "CCSD(T)": -1.45}], "agreement": {"margin": 0.05, "all methods": {"on_each_member's_sign": {"agree": 6, "disagree": 0}, "on_each_pair's_order": {"agree": 12, "disagree": 2, "too_close_to_tell": 1}}, "PBE0-D3(BJ) against ωB97M-V": {"on_each_member's_sign": {"agree": 6, "disagree": 0}, "on_each_pair's_order": {"agree": 12, "disagree": 0, "too_close_to_tell": 3}, "mean_difference": 0.0767, "mean_absolute_difference_as_percent_of_the_mean_size": 10.8, "mean_absolute_difference_in_changes_between_members_as_percent_of_their_mean_size": 13.1}, "r²SCAN-D4 against ωB97M-V": {"on_each_member's_sign": {"agree": 6, "disagree": 0}, "on_each_pair's_order": {"agree": 12, "disagree": 1, "too_close_to_tell": 2}, "mean_difference": 0.0533, "mean_absolute_difference_as_percent_of_the_mean_size": 12.0, "mean_absolute_difference_in_changes_between_members_as_percent_of_their_mean_size": 13.6}, "B2GP-PLYP-D3(BJ) against ωB97M-V": {"on_each_member's_sign": {"agree": 6, "disagree": 0}, "on_each_pair's_order": {"agree": 13, "disagree": 0, "too_close_to_tell": 2}, "mean_difference": 0.0967, "mean_absolute_difference_as_percent_of_the_mean_size": 11.2, "mean_absolute_difference_in_changes_between_members_as_percent_of_their_mean_size": 8.9}, "CCSD(T) against ωB97M-V": {"on_each_member's_sign": {"agree": 6, "disagree": 0}, "on_each_pair's_order": {"agree": 14, "disagree": 0, "too_close_to_tell": 1}, "mean_difference": 0.1, "mean_absolute_difference_as_percent_of_the_mean_size": 11.6, "mean_absolute_difference_in_changes_between_members_as_percent_of_their_mean_size": 2.9}}}]}